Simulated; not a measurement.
{"reaction": "ZnMe(NEt2) → ZnMe(NHEt) + C2H4", "what": "Loss of an alkene from NEt2 in (diethylamido)(methyl)zinc, in the gas", "ligands": {"Me": "methyl", "NEt2": "diethylamido", "NHEt": "ethylamido"}, "about": "Each species is calculated as one uncharged molecule in vacuum, in its lowest form found, whatever its form in a real solid, liquid or vapour. Molecules are chosen to fill series, and some have never been made.", "series": ["Loss of an alkene from X in ZnMeX, in the gas", "Loss of an alkene from NEt2 in Zn(NEt2)Z, in the gas"], "method": {"program": "The DFT code, in Gaussian basis sets, with all electrons and scalar relativity (X2C).", "structures": "Shapes, conformers and spins were searched with the learned potential OrbMol-v2. The lowest few of each spin were then relaxed in PBE0-D3(BJ), which also gave the harmonic vibrations. That used x2c-TZVPPall on C and H, and the energies' basis on other atoms.", "energies": "Single points on those structures, each with a search for lower electronic states, in x2c-TZVPPall (quadruple zeta from K on) with added diffuse functions, and with no counterpoise correction. Open shells are unrestricted, and so is a singlet where that lowers it. Each species has the spin that is lowest in ωB97M-V, which is the main method. ωB97M(2) is a double hybrid.", "CCSD(T)": "On restricted Hartree–Fock orbitals, in x2c-TZVPPall, plus MP2's change on going to x2c-QZVPPall with added diffuse functions. Hf to Hg instead have cc-pwCVTZ-PP and cc-pwCVQZ-PP, with core potentials. The valence is correlated, with any shells just under it, and the rest is frozen. It isn't extrapolated to a complete basis.", "thermal_terms": "An ideal gas at 1 bar, of rigid rotors with PBE0-D3(BJ)'s unscaled harmonic vibrations. The entropy of modes under about 100 cm⁻¹ is damped by Grimme's formula. Only one conformer counts, so entropies and free energies of floppy molecules are rough. All the methods share these terms, and the spin–orbit shift.", "charges_and_bond_orders": "Intrinsic charges and spin populations come from the DFT code's own form of intrinsic atomic orbitals, and bond orders are Wiberg–Mayer indices in similar orbitals.", "spin_orbit_coupling": "Only degenerate radicals' first-order lowering is counted, from their PBE0 orbitals, or for a free atom from the DFT code's built-in PBE atom."}, "check_against_measurements": "This kind of step is unchecked, as the check had no such case. On 16 measured enthalpies of reductive elimination (of H2, CH4, SiH4 or a halogen, mostly from groups 13 and 14), ωB97M-V is off by a mean of 11 kJ/mol (3.7%), and passes the marks that were set beforehand.", "check_of_the_search": "Of 139 random reactions that were searched again, with 2.5 times the effort and other random starts, 0 of 263 species and 2 of 32 saddles came out over 4 kJ/mol lower. The largest fall in a barrier was 41 kJ/mol (13%). The reaction enthalpies moved by a mean of 0.1 kJ/mol (0.04%). That leaves out 1 whose repeat hadn't ended.", "products_less_reactants": {"enthalpy_at_298_K_kJ_per_mol": {"ωB97M-V": 81.3, "PBE0-D3(BJ)": 95.9, "r²SCAN-D4": 89.5, "ωB97M(2)": 85.2, "CCSD(T)": 81.7}, "agreement": "The 5 values agree on its sign. They span 15 kJ/mol, or 18% of ωB97M-V's.", "its_parts_kJ_per_mol": {"ωB97M-V electronic energy": 91.0, "spin–orbit shift": 0.0, "PBE0-D3(BJ) zero-point energy": -13.3, "heating to 298 K": 3.6}, "PBE0-D3(BJ)_entropy_at_298_K_J_per_mol_K": 174, "ωB97M-V_Gibbs_energy_at_1_bar_kJ_per_mol": {"298 K": 30, "500 K": -6, "700 K": -42}, "D3(BJ)_dispersion's_part_of_PBE0's_value_kJ_per_mol": 11.2}, "barrier": {"path": "One step, in the reactant's spin, in which a hydrogen moves from the alkyl group's second carbon to the ligand's donor atom, whose bond to that group breaks. No other mechanism was searched, and one may be faster.", "search": "It's the lowest found in 40 tries with the learned potential OrbMol-v2, refined in PBE0-D3(BJ). Only the potential's own saddle, which lies close by, was followed downhill to both sides.", "check_against_measurements": "This kind of step is unchecked, as the check had no such case. A check on 9 measured activation energies (of β-hydride elimination from alkyls of B, Al and Ga, and of the decay of SiH4, Si2H6 and GeH4) missed its marks, as only 5 gave a saddle in PBE0. With ωB97M-V added for such saddles, 9 of the same cases give one, and ωB97M-V is off by a mean of 10 kJ/mol (6.3%), and most on Si2H6, whose saddle lies under its products. Its changes between like molecules are 83% off, and too few are clear for a verdict.", "from_the_separate_reactants_to_the_saddle_without_tunnelling": {"enthalpy_at_298_K_kJ_per_mol": {"ωB97M-V": 267.5, "PBE0-D3(BJ)": 258.3, "r²SCAN-D4": 256.1, "ωB97M(2)": 269.1, "CCSD(T)": 265.2}, "agreement": "The 5 values agree on its sign. They span 13 kJ/mol, or 5% of ωB97M-V's.", "its_parts_kJ_per_mol": {"ωB97M-V electronic energy": 282.8, "spin–orbit shift": 0.0, "PBE0-D3(BJ) zero-point energy": -14.8, "heating to 298 K": -0.5}, "PBE0-D3(BJ)_entropy_at_298_K_J_per_mol_K": 8, "ωB97M-V_Gibbs_energy_at_1_bar_kJ_per_mol": {"298 K": 265, "500 K": 263, "700 K": 262}, "D3(BJ)_dispersion's_part_of_PBE0's_value_kJ_per_mol": -0.9}, "saddle_in_PBE0-D3(BJ)": {"imaginary_wavenumber_cm⁻¹": 1034, "breaking": [{"bond": "C–H", "length_Å": 1.7, "order": 0.3}, {"bond": "N–C", "length_Å": 1.545, "order": 0.88}], "forming": [{"bond": "N–H", "length_Å": 1.151, "order": 0.56}], "moving_hydrogen's_intrinsic_charge_e": 0.27, "centre's_intrinsic_charge_e": 1.2, "atoms_Å": "Zn 0.000 0.000 0.000; C -0.609 1.182 1.375; H -1.626 0.929 1.679; H 0.038 1.118 2.252; H -0.602 2.215 1.019; C 0.307 -0.808 -3.761; C -0.415 -1.315 -2.558; N 0.624 -1.025 -1.453; C 1.451 -2.207 -1.164; C 2.625 -1.871 -0.271; H 1.159 -0.494 -2.324; H -0.149 0.063 -4.231; H 0.564 -1.560 -4.504; H -0.639 -2.385 -2.534; H -1.336 -0.778 -2.299; H 1.810 -2.582 -2.130; H 0.833 -2.990 -0.717; H 2.300 -1.529 0.718; H 3.238 -1.086 -0.716; H 3.257 -2.748 -0.120"}}, "rates": {"method": "Transition-state theory for this one path, with no tunnelling or recrossing. It's capped where the step or its reverse would outrun the collisions of hard spheres 5 Å across. It's the forward rate alone, in the high-pressure limit, so a small molecule at a reactor's pressure can be far slower, and a surface far faster. The rates aren't checked against measurements, and an error of 10 kJ/mol changes one 8-fold at 300 °C. The methods share their entropies, whose error can be tenfold too, and isn't in the spread.", "200 °C": {"log10_of_the_rate_per_s": {"ωB97M-V": -16.1, "PBE0-D3(BJ)": -15.1, "r²SCAN-D4": -14.8, "ωB97M(2)": -16.3, "CCSD(T)": -15.8}, "spread_across_methods_in_powers_of_ten": 1.4, "in_ωB97M-V": {"set_by": "the saddle", "ΔH_kJ_per_mol": 268, "log10_of_the_prefactor_of_exp(−ΔH/RT)_per_s": 13.5}}, "300 °C": {"log10_of_the_rate_per_s": {"ωB97M-V": -10.9, "PBE0-D3(BJ)": -10.0, "r²SCAN-D4": -9.8, "ωB97M(2)": -11.0, "CCSD(T)": -10.7}, "spread_across_methods_in_powers_of_ten": 1.2, "in_ωB97M-V": {"set_by": "the saddle", "ΔH_kJ_per_mol": 268, "log10_of_the_prefactor_of_exp(−ΔH/RT)_per_s": 13.5}}, "400 °C": {"log10_of_the_rate_per_s": {"ωB97M-V": -7.2, "PBE0-D3(BJ)": -6.5, "r²SCAN-D4": -6.3, "ωB97M(2)": -7.3, "CCSD(T)": -7.0}, "spread_across_methods_in_powers_of_ten": 1.0, "in_ωB97M-V": {"set_by": "the saddle", "ΔH_kJ_per_mol": 268, "log10_of_the_prefactor_of_exp(−ΔH/RT)_per_s": 13.6}}}, "species": [{"species": "ZnMe(NEt2)", "name": "(diethylamido)(methyl)zinc", "formula": "C5H13NZn", "spin": "singlet", "starts_relaxed": {"by the learned potential": 32, "by DFT, until clearly higher": 1}, "in_PBE0-D3(BJ)": {"bonds_to_the_centre": [{"ligand": "Me", "count": 1, "distances_Å": {"Zn–C": 1.912}, "bond_order": 0.63, "relaxed_force_constant_N_per_m": 241, "ligand's_intrinsic_charge_e": -0.54}, {"ligand": "NEt2", "count": 1, "distances_Å": {"Zn–N": 1.816}, "bond_order": 0.47, "relaxed_force_constant_N_per_m": 328, "ligand's_intrinsic_charge_e": -0.7}], "angles_degrees": {"C–Zn–N": [180]}, "centre's_charge_e": {"intrinsic": 1.25, "Bader": 0.92}, "dipole_moment_D": 0.09, "highest_filled_level_eV": -5.55, "orbital_gap_eV": 5.29, "zero_point_energy_kJ_per_mol": 454.8, "entropy_at_298_K_J_per_mol_K": 425, "strongest_harmonic_infrared_bands_[cm⁻¹,km/mol]": [[1229, 88], [1247, 87], [2941, 359], [3090, 58], [3124, 78]], "atoms_Å": "Zn 0.000 0.000 0.000; C -0.263 1.592 1.025; H -1.239 2.033 0.807; H -0.226 1.378 2.095; H 0.501 2.339 0.803; C -1.342 -0.618 -2.616; C -0.423 -1.756 -2.224; N 0.243 -1.512 -0.976; C 1.121 -2.576 -0.578; C 1.807 -2.292 0.741; H -0.783 0.316 -2.728; H -2.120 -0.467 -1.862; H -1.839 -0.819 -3.566; H 0.313 -1.915 -3.031; H -1.011 -2.688 -2.173; H 1.890 -2.753 -1.350; H 0.565 -3.526 -0.494; H 1.074 -2.164 1.543; H 2.413 -1.382 0.679; H 2.471 -3.109 1.028"}}, {"species": "ZnMe(NHEt)", "name": "(ethylamido)(methyl)zinc", "formula": "C3H9NZn", "spin": "singlet", "starts_relaxed": {"by the learned potential": 32, "by DFT, until clearly higher": 2}, "in_PBE0-D3(BJ)": {"bonds_to_the_centre": [{"ligand": "Me", "count": 1, "distances_Å": {"Zn–C": 1.911}, "bond_order": 0.63, "relaxed_force_constant_N_per_m": 242, "ligand's_intrinsic_charge_e": -0.55}, {"ligand": "NHEt", "count": 1, "distances_Å": {"Zn–N": 1.805}, "bond_order": 0.5, "relaxed_force_constant_N_per_m": 343, "ligand's_intrinsic_charge_e": -0.71}], "angles_degrees": {"C–Zn–N": [179]}, "centre's_charge_e": {"intrinsic": 1.25, "Bader": 0.93}, "dipole_moment_D": 0.2, "highest_filled_level_eV": -5.9, "orbital_gap_eV": 5.57, "zero_point_energy_kJ_per_mol": 307.4, "entropy_at_298_K_J_per_mol_K": 380, "strongest_harmonic_infrared_bands_[cm⁻¹,km/mol]": [[708, 58], [1169, 52], [1311, 90], [2970, 118], [3124, 46]], "atoms_Å": "Zn 0.000 0.000 0.000; C 1.228 0.985 1.083; H 0.716 1.494 1.901; H 1.985 0.327 1.514; H 1.744 1.740 0.486; C -1.160 0.774 -2.731; C -1.698 -0.570 -2.289; N -1.156 -0.952 -1.008; H -1.565 1.070 -3.700; H -0.069 0.745 -2.821; H -1.424 1.553 -2.008; H -1.453 -1.313 -3.063; H -2.795 -0.512 -2.258; H -1.496 -1.845 -0.690"}}, {"species": "C2H4", "name": "ethylene", "formula": "C2H4", "smiles": "C=C", "spin": "singlet"}], "run_times": ["search over shapes, conformers and spins, with the learned potential OrbMol-v2, 3 runs (6 to 20 atoms): 14 to 109 s each on 4 vCPUs (AMD EPYC).", "PBE0-D3(BJ) relaxations and vibrations, in the DFT code (20 atoms): 169 s on 8 vCPUs (AMD EPYC).", "single points in four functionals, with PBE0's charges and bond orders, in the DFT code, 2 runs (20 atoms): 104 to 122 s each on 8 vCPUs (AMD EPYC).", "PBE0-D3(BJ) relaxations and vibrations, in the DFT code, 2 runs (6 to 14 atoms): 10 to 191 s each on 4 vCPUs (AMD EPYC).", "single points in four functionals, with PBE0's charges and bond orders, in the DFT code, 2 runs (6 to 14 atoms): 17 to 89 s each on 4 vCPUs (AMD EPYC).", "CCSD(T) in a triple-zeta basis, and MP2 in a quadruple-zeta one, in the DFT code, 3 runs (14 to 20 atoms): 78 to 523 s each on 16 vCPUs (AMD EPYC).", "CCSD(T) in a triple-zeta basis, and MP2 in a quadruple-zeta one, in the DFT code (6 atoms): 5 s on 4 vCPUs (AMD EPYC).", "search for the saddle point, with the learned potential OrbMol-v2 (20 atoms): 411 s on 4 vCPUs (Intel Xeon).", "PBE0-D3(BJ) saddle search and vibrations, in the DFT code (20 atoms): 133 s on 8 vCPUs (AMD EPYC)."]}